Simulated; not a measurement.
{"molecule": "InMe2(SiCl3)", "what": "The cross section and rate for the ionisation of dimethyl(trichlorosilyl)indium by electrons, with its polarisability, in the gas", "formula": "C2H6Cl3InSi", "ligands": {"Me": "methyl", "SiCl3": "trichlorosilyl"}, "about": "Each species is calculated as one molecule in vacuum, in its lowest form found. Molecules are chosen to fill series, and some have never been made.", "series": ["The ions of MMe2(SiCl3), in the gas", "The ions of InMe2X, in the gas"], "method": {"structure": "The lowest form found of the neutral, a singlet, from starts that the learned potential OrbMol-v2 proposed. It was relaxed in ωB97X-D3(BJ), in PySCF.", "cross_section": "The binary-encounter-Bethe (BEB) model of Kim and Rudd (Phys. Rev. A 50, 3954), a formula with no fitted constant, on the binding and kinetic energies of Hartree–Fock orbitals from PySCF 2.15.1. Those are in def2-TZVP. The level with the largest share (96%) of the orbital that ωB97X-D3(BJ)'s ion lacks is moved to ωB97M-V's vertical ionisation energy, as is any that lies above that, and the others keep Hartree–Fock's energies, which are often too deep. The rates depend strongly on those levels, so they're rougher than the peak. It's the total over all the ions that a collision gives, but leaves out excitation followed by autoionisation. Orbitals of like energies are listed together. Atoms beyond Ne have that basis uncontracted, and SBKJC core potentials, after Huo and Kim (Chem. Phys. Lett. 319, 576). Ionisation from those cores is left out.", "on_G₀W₀'s_levels": "The same sum, on ωB97X-D3(BJ)'s orbitals in that basis, with their binding energies from PySCF's G₀W₀ (density-fitted, by analytic continuation), and with no level moved. Each estimates a band of the photoelectron spectrum, without spin–orbit coupling, though beyond about 20 eV a real band often breaks up into satellites. Levels that DFT puts deeper than 40 eV only keep DFT's energies, and are marked so. A level's make-up is Löwdin's, in the free atoms' orbitals.", "dipole_and_polarisability": "ωB97M-V without its VV10 term, in PySCF, with all electrons in x2c-TZVPPall and diffuse functions. The polarisability is the electronic part alone, from the dipole in small static fields."}, "checks_against_measurements": ["On 13 measured peak cross sections of main-group molecules (etchants, CO2 and halides of Si, Ga, Ge and Sn), BEB on Hartree–Fock's levels is off by a mean of 1.54 Å² (20.6%), and it misses the limits that were set beforehand (20% in values, 50% in their differences, and 85% of those with the right sign). Its mean signed error is -9.8%, and its largest is 3.71 Å². Its differences between related molecules are 38% off, and 10 of the 11 that are clearly not zero have the right sign. On those 13, BEB on G₀W₀'s levels is off by 22.7%, and misses the limits too. On 7 more (alcohols, oxides of nitrogen and C2H2), which are too few to judge, the two are off by 12.5% and 20.6%, or 16.1% and 19.5% with a rough value for SiMe4.", "The rates, and the cross sections away from the peak, aren't checked.", "On 240 measured photoelectron bands up to 20 eV, of 50 small closed-shell molecules with no metal (matched in order), G₀W₀ is off by a mean of 0.24 eV (1.6%) and at most 1.0 eV, which passes the limit of 3% that was set beforehand. On 58 measured first bands of closed shells, many with heavy atoms, G₀W₀ is off by a mean of 0.15 eV (1.3%) and at most 0.5 eV, which passes the limit of 3% that was set beforehand. Radicals' aren't checked.", "On 16 measured polarisabilities (of hydrides, halides, three metallocenes and OsO4), ωB97M-V is off by a mean of 0.31 Å³ (3.6%), which passes the limit of 6% that was set beforehand, as do its trends. It had no case like this one, so this counts as unchecked."], "vertical_ionisation_energy_eV": {"ωB97M-V": 9.11, "PBE0-D3(BJ)": 8.88, "r²SCAN-D4": 8.7, "B2GP-PLYP-D3(BJ)": 9.0, "CCSD(T)": 9.15}, "Hartree–Fock_orbitals_[binding_eV,kinetic_eV,electrons]": [[9.7, 25.5, 2, "moved to the ionisation energy"], [10.4, 30.8, 2], [12.2, 24.9, 2], [12.6, 24.2, 4], [13.4, 23.0, 6], [14.9, 22.4, 2], [15.0, 25.6, 6], [15.3, 21.5, 6], [18.9, 16.9, 2], [24.9, 40.3, 4], [28.2, 118.2, 10], [29.7, 14.9, 4], [30.8, 12.6, 2], [97.5, 89.6, 6], [144.8, 59.7, 2], [305.3, 436.0, 4]], "BEB_cross_section_Å²": {"10 eV": 0.167, "12 eV": 0.743, "15 eV": 2.67, "20 eV": 7.89, "30 eV": 14.8, "50 eV": 20.5, "70 eV": 21.5, "100 eV": 20.8, "200 eV": 16.4, "500 eV": 9.59, "1000 eV": 5.82}, "its_peak": {"eV": 72, "Å²": 21.5}, "BEB_rate_coefficient_for_Maxwellian_electrons_m³_per_s": {"kT = 2 eV": {"value": 4.9e-16, "with_the_methods'_highest_and_lowest_ionisation_energies": [4.8e-16, 5.6e-16]}, "kT = 3 eV": {"value": 4.1e-15, "with_the_methods'_highest_and_lowest_ionisation_energies": [4.1e-15, 4.4e-15]}, "kT = 5 eV": {"value": 2.8e-14, "with_the_methods'_highest_and_lowest_ionisation_energies": [2.8e-14, 2.9e-14]}, "kT = 10 eV": {"value": 1.5e-13, "with_the_methods'_highest_and_lowest_ionisation_energies": [1.5e-13, 1.5e-13]}}, "on_G₀W₀'s_levels": {"G₀W₀_levels_[binding_eV,kinetic_eV,electrons,make-up]": [[9.3, 26.6, 2, "32% Cl 3p"], [9.9, 32.0, 2, "76% C 2p"], [11.4, 25.2, 2, "100% Cl 3p"], [11.8, 24.3, 4, "98% Cl 3p"], [12.5, 23.0, 6, "83% Cl 3p"], [14.1, 26.1, 8, "57% C 2p, 36% H 1s"], [14.2, 20.8, 6, "61% Cl 3p"], [17.3, 17.1, 2, "47% Cl 3p, 28% Si 3s"], [21.9, 44.0, 4, "44% C 2s, 36% H 1s"], [24.5, 115.5, 10, "94% In 4d"], [25.0, 15.0, 4, "86% Cl 3s"], [26.0, 12.4, 2, "73% Cl 3s"], [85.3, 89.9, 6, "100% In 4p", "DFT's"], [128.5, 60.5, 2, "98% In 4s", "DFT's"], [279.4, 435.6, 4, "99% C 1s", "DFT's"]], "BEB_cross_section_Å²": {"10 eV": 0.141, "12 eV": 0.878, "15 eV": 3.74, "20 eV": 9.61, "30 eV": 17.3, "50 eV": 23.3, "70 eV": 24.3, "100 eV": 23.2, "200 eV": 18.1, "500 eV": 10.5, "1000 eV": 6.38}, "its_peak": {"eV": 69, "Å²": 24.3}, "BEB_rate_coefficient_for_Maxwellian_electrons_m³_per_s": {"kT = 2 eV": 6.1e-16, "kT = 3 eV": 5.1e-15, "kT = 5 eV": 3.4e-14, "kT = 10 eV": 1.7e-13}, "agreement": "Its first level, at 9.27 eV, is 2% above ωB97M-V's vertical ionisation energy without its spin–orbit shift. Its peak is 13% above that on Hartree–Fock's levels, and its rate at kT = 3 eV is 25% above theirs."}, "in_ωB97M-V": {"dipole_moment_D": 3.29, "mean_polarisability_Å³": 19.8}, "atoms_in_ωB97X-D3(BJ)_Å": "In 0.000 0.000 0.000; C 0.703 -1.237 -1.598; H 0.627 -2.297 -1.312; H 1.767 -1.024 -1.790; H 0.137 -1.075 -2.526; C -1.529 1.491 -0.112; H -1.135 2.460 0.231; H -2.360 1.220 0.559; H -1.920 1.606 -1.133; Cl 1.252 -2.347 2.767; Si 1.145 -0.358 2.253; Cl 3.082 0.337 2.191; Cl 0.238 0.597 3.831", "run_times": ["ωB97X-D3(BJ) relaxations of a neutral species, with its vibrations, and its single points in four functionals and with spin–orbit coupling, and its ions at that structure, its Hartree–Fock orbitals and its dipole in small fields, in PySCF (13 atoms): 663 s on 8 vCPUs (Intel Xeon).", "ωB97X-D3(BJ) single points of a neutral and its cation, with the neutral's Hartree–Fock orbitals and G0W0 levels, in PySCF (13 atoms): 176 s on 8 vCPUs (AMD EPYC)."]}